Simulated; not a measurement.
{"formula": "K2CdPdF6", "space_group": "Fm-3m", "property": "electric field gradients and quadrupole couplings", "method": {"name": "r²SCAN", "program": "dft", "known_error": "In our tests on 74 crystals, none a known magnet or with a U, 83 quadrupole couplings lay typically 10% from the measured ones, but small ones can be far off, and in four salts with nearly degenerate d orbitals Fe's Mössbauer splittings were mostly 1.6 to 3 times too large."}, "notes": ["The gradients are for atoms at rest. Vzz is the tensor's principal value of largest size. A coupling is the size of eQVzz/h, for the isotope's tabulated quadrupole moment Q (Stone, IAEA, INDC(NDS)-0833, 2021).", "The gradients are those of the magnetic state, whose order, uneven filling of the orbitals or slight distortion can give a site a gradient or an asymmetry that the structure's symmetry forbids. Where it makes a site's atoms differ, the largest is given. An NQR line leaves out the hyperfine field of that order, which would split it.", "The remaining notes are on the crystal's structure and ground state.", "r²SCAN can choose the wrong magnetic order, or give one to a crystal that really has none."], "caution": "The crystal's structure or ground state is in some doubt; see the notes after the results.", "structure": {"cell": {"a": 8.674}, "sites": [["K", "8c", 0.25, 0.25, 0.25], ["Cd", "4a", 0, 0, 0], ["Pd", "4b", 0.5, 0.5, 0.5], ["F", "24e", 0.252, 0, 0]], "relaxed_in": "r²SCAN", "starting_structure": "a calculated one from the Alexandria database"}, "values": {"sites": {"K": {"Vzz_1e21_V_per_m2": -0.005, "asymmetry": 0.0, "isotope": "39K", "quadrupole_coupling_size_MHz": 0.0078, "highest_NQR_line_MHz": 0.0039}, "Cd": {"Vzz_1e21_V_per_m2": 0.159, "asymmetry": 0.0}, "Pd": {"Vzz_1e21_V_per_m2": null}, "F": {"Vzz_1e21_V_per_m2": 10.4, "asymmetry": 0.0, "Vzz_axis": "along ⟨100⟩ (along its bonds to Cd and Pd)"}}}, "ground_state": {"method": "r²SCAN", "program": "dft", "energy_above_hull_meV_per_atom": 40, "magnetic_order": "antiferromagnetic"}, "notes_on_the_results": {"notes": ["In 10²¹ V/m², Vzz comes out as +0.08 (asymmetry 0.00) at Pd. That isn't given as a value, since it's what is left of large parts that cancel, on which our codes have disagreed.", "Among the atoms of F, Vzz lies along 3 different directions.", "By Löwdin's projections, F's p orbital along the axis of Vzz holds 1.82 electrons, and the two across it 1.97 each on average. These counts move charge from anions to cations, so they compare only between sites with like neighbours, and to about 0.03 electron. In our tests an imbalance of under 0.2 electron followed the gradient poorly.", "The remaining notes are on the crystal's structure and ground state.", "Without a U, the gap in r²SCAN of a compound with moments on an open d shell can be several times too narrow."]}, "run_times": {"this_property": ["r²SCAN single point with electric field gradients (20 atoms, 108 k-points, spin-polarised): 14 s on 16 vCPUs (Intel Xeon).", "r²SCAN single point (20 atoms, 108 k-points, spin-polarised): 15 s on 16 vCPUs (Intel Xeon).", "Together these used 7.7 vCPU-minutes."]}}